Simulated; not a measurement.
{"formula": "TaMnRu2", "space_group": "P4/mmm", "property": "orbital make-up of the electronic states", "method": {"name": "r²SCAN, with Löwdin's projections of the states", "program": "our DFT code", "known_error": "In our tests on 61 crystals, our DFT code and VASP agreed within 0.05 eV on a centre and 1 point on a share nine times in ten, but another choice of orbitals often changes a share by 10 to 60% of itself, and typically moves a centre by 0.1 eV, or by 0.3 for an early metal's d and 0.7 for a metal's p."}, "notes": ["Our DFT code projects the states on free atoms' orbitals, made orthogonal by Löwdin's method, and our own script averages over energy, so counts and shares are approximate.", "A shell's centre is the mean energy of the middle 80% of its filled states, over all its element's atoms, and its marks are the means around their 10% and 90% points. Its count includes its share of the bonds, so a formally empty shell has one too.", "Energies are from the Fermi level, and states are counted down to −12 eV, or −17 for Ta 5d. A shell may have gaps between its marks, so its centre is a mean and needn't be a level. Weight in a distant band can pull a mark far out, and the centre too.", "Densities of states are of both spins, and are converged to about 5%, except beside narrow peaks and in dips. Those at the Fermi level are averaged over about 0.1 eV, so beside a steep edge they take in its tail.", "The rest of the states lies in shells that aren't named, such as most elements' outer s, or in no orbital, as between the atoms. Most metals' empty p shells aren't projected on, so their neighbours' counts and shares take in part of that weight.", "These states are calculated without spin–orbit coupling, which would split Ta 5d.", "The remaining notes are on the crystal's structure and ground state.", "A non-collinear magnetic order, of which none was calculated, may be lower.", "r²SCAN can give a metal moments that are too large, or that the real one lacks, and can choose the wrong order."], "structure": {"cell": {"a": 3.129, "c": 6.062}, "sites": [["Ta", "1a", 0, 0, 0], ["Mn", "1b", 0, 0, 0.5], ["Ru", "2h", 0.5, 0.5, 0.251]], "relaxed_in": "r²SCAN", "starting_structure": "a calculated one from the Open Quantum Materials Database"}, "values": {"filled_shells": {"Ta 5d": {"electrons_per_atom": 3.8, "centre_eV": -3.32, "lower_mark_eV": -5.1, "upper_mark_eV": -1.1}, "Mn 3d": {"electrons_per_atom": 5.5, "centre_eV": -2.83, "lower_mark_eV": -4.6, "upper_mark_eV": -0.9}, "Ru 4d": {"electrons_per_atom": 7.4, "centre_eV": -2.72, "lower_mark_eV": -4.8, "upper_mark_eV": -0.8}}, "states_at_the_fermi_level_per_eV_per_atom": 0.43, "mean_states_per_eV_per_atom_in_ranges_from_the_fermi_level": {"−1.5 to 0 eV": 0.96, "−0.3 to 0 eV": 0.65, "0 to 0.3 eV": 0.37, "0 to 1.5 eV": 0.58}, "shares_at_the_fermi_level_percent": {"Ru 4d": 47, "Ta 5d": 18, "Mn 3d": 14, "the rest": 21}, "states_at_the_fermi_level_per_eV_per_atom_of_its_element": {"Ta 5d": 0.31, "Mn 3d": 0.24, "Ru 4d": 0.41}}, "ground_state": {"method": "r²SCAN", "program": "our DFT code", "energy_above_hull_meV_per_atom": 15, "magnetic_order": "antiferromagnetic"}, "notes_on_the_results": {"notes": ["Within 1.5 eV of the Fermi level the density of states, per eV and atom and averaged over about 0.1 eV, is highest (1.71) at the lower end of that range. Within 1.5 eV of the Fermi level it is lowest (0.24) at +0.55 eV.", "The remaining notes are on the crystal's structure and ground state.", "The crystal lies 15 meV per atom above another structure of this formula, one from the Materials Project in space group Fm-3m."]}, "run_times": {"this_property": ["Our DFT code, r²SCAN single point with density of states (16 atoms, 200 k-points, 1,215-point k-mesh for the density of states, spin-polarised): 74 s on 16 vCPUs (AMD EPYC)."]}}